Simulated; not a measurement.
{"step": "Ti(N(CH3)2)Cl* → Ti(N(CH3)2)* + Cl*", "face": "C54-TiSi₂(111)", "about": "Part of a network of reactions for the thermal atomic layer deposition of TiSi2 on itself. The slab was cut from the crystal at rev-vdW-DF2's lattice (a = 4.805, b = 8.267, c = 8.541 Å), and is 6.9 Å thick, with its lowest 42% of atoms held and Si outermost. In rev-vdW-DF2 it had the lowest surface energy of 26 endings of 9 low-index faces that aren't polar, each in its smallest cell, at chemical potentials midway between those of the film's equilibria with its two neighbouring solids. In rev-vdW-DF2's tests of this slab with Cl, CO and an adatom, a finer k-mesh than the energies' moved an energy of adsorption by up to 0.01 eV (1.1%), a wider cell (where the site was the same) by 0.006 eV (0.5%), and more held layers by 0.04 eV (3.5%), where the percentages are of those energies' mean size. The film is taken to be this form of the crystal, though it may grow in another, or be amorphous.", "method": "Plane-wave PAW DFT in our DFT code. rev-vdW-DF2 made the structures and vibrations, from starts that learned potentials proposed, and r²SCAN+rVV10, optB88-vdW and RPBE are single points on those structures. optB88-vdW is close kin to rev-vdW-DF2, so their agreement shows little, and RPBE has no dispersion, so it binds large fragments too weakly. A star marks what is adsorbed. Each fragment is alone in its cell on a clean face, where a film that grows is crowded and rough. Energies are electronic, with no zero-point energy unless they say so. The slab is Ti24Si48, with its lowest 30 atoms held, in a cell of 1.36 nm² by 25 Å, with a dipole correction. Its k-mesh is 2×2 shifted for structures and 3×3 for energies, which are extrapolated from a Gaussian smearing of 0.2 eV. Each energy had a search for lower electronic states. rev-vdW-DF2's also tested for a magnet, and the other methods have spin only where it found one. Wavenumbers are with the slab held still, so by the reduced mass the stretch of a bond to one of its atoms is too low, by up to about half where that atom is much the lighter. Reactants and products are each at their lowest found, and apart, from runs that aren't among those timed here. Atoms count as bonded within 1.22 times the sum of their covalent radii plus 0.1 Å, and hollows of different stacking aren't told apart.", "search": "The learned potential PET-MAD began 18 scans and 40 guesses with the bonds half made, and refined the lowest, which it also tried at 24 other places. Another learned potential climbed from 32 copies of the lowest tops. DFT tried 4 of the lowest paths, and a lower one may exist. Moves between sites and conformers are taken to be faster than the step. One calculator jumped between all these structures, which is the likely cause of any warning on its trajectory's energy.", "known_errors": ["Against 15 barriers of small molecules on Ru, Rh, Ir and NiAl, derived from measurements (three are those of functionals that match molecular beams, one of them RPBE), the mean absolute error was 0.41 eV (46% of the mean size) in rev-vdW-DF2, 0.50 (55%) in r²SCAN+rVV10, 0.35 (39%) in optB88-vdW and 0.16 (18%) in RPBE. On average rev-vdW-DF2 put the 7 from the gas 0.56 eV (77%) too low, the 5 splittings on the surface 0.29 eV (31%) too low and the 3 recombinations 0.28 eV (22%) too high. In rev-vdW-DF2, 29 differences between them of over 0.2 eV (0.87 on average) were 58% off, and 86% had the right sign. So rev-vdW-DF2 missed our pass mark (0.2 eV and 25%, with differences under 50% off and 85% right in sign). RPBE met it. Trends between faces are barely tested. No measured case had a halogen, a precursor or a large ligand, or was on Mo or a silicide.", "In all 26 whole reactions that were checked against tabulated enthalpies (of metal halides, carbonyls and RuO₄), all four methods put the way from the gaseous precursor to the film too far uphill, by a mean 1.6 to 1.9 eV a molecule (47% to 57% of the mean size). Their spread doesn't show this error, and how it's shared among the steps is unknown.", "A random 162 steps were searched again on PET-MAD alone, about three times as hard and from another seed. In rev-vdW-DF2 its top was over 0.1 eV lower (about 14% of a typical barrier) in 24, and that much higher in 11. Only 10 of the lower ones were converged saddles that lead to the products, and those were at most 0.5 eV lower.", "As a test of the program alone, VASP made r²SCAN+rVV10 single points on the same structures for 1099 steps of smaller fragments without spin. Its barriers differed from our DFT code's by a mean 0.004 eV (0.6% of their mean size), and by at most 0.03."], "outcome": "The top is a saddle that was converged on DFT's forces, with a negative curvature along its mode. DFT relaxations from its two sides gave the structures before and after it. Those could stop at 0.05 eV/Å, so either may be a shelf and no true minimum.", "top_above_the_reactants_eV": {"rev-vdW-DF2": 0.79, "r²SCAN+rVV10": 0.89, "optB88-vdW": 0.8, "RPBE": 0.6, "range": "0.29 eV, 38% of their mean size (0.10 eV without RPBE)"}, "reaction_energy_eV": {"rev-vdW-DF2": 0.64, "r²SCAN+rVV10": 0.7, "optB88-vdW": 0.7, "RPBE": 0.49, "range": "0.21 eV, 33% of their mean size (0.06 eV without RPBE)", "signs": "agree"}, "rates": {"about": "By transition-state theory, at kT/h over the highest in free energy of the top and the two sides, with no tunnelling, diffusion or count of equivalent paths. Where two fragments meet, a constant is per site, and is to be multiplied by both coverages. The adsorbate's atoms vibrate harmonically on a rigid slab, with imaginary modes and those under 50 cm⁻¹ raised to that, which understates the entropy of what is loosely bound.", "°C": [200, 300, 400], "forward": {"rev-vdW-DF2_zero_point_change_to_the_top_eV": -0.05, "rev-vdW-DF2_prefactor_over_the_top_at_300_°C_per_s": "2.5e+13", "log10_rate_constant_per_s": {"rev-vdW-DF2": [5.4, 6.9, 7.9], "r²SCAN+rVV10": [4.4, 6.0, 7.1], "optB88-vdW": [5.3, 6.8, 7.8], "RPBE": [7.5, 8.5, 9.3], "range": [3.1, 2.5, 2.2], "range_without_RPBE": [1.0, 0.9, 0.8]}}, "backward": {"rev-vdW-DF2_zero_point_change_to_the_top_eV": 0.0, "rev-vdW-DF2_prefactor_over_the_top_at_300_°C_per_s": "2.2e+12", "log10_rate_constant_per_s": {"rev-vdW-DF2": [10.8, 11.1, 11.3], "r²SCAN+rVV10": [10.3, 10.7, 10.9], "optB88-vdW": [11.3, 11.5, 11.6], "RPBE": [11.2, 11.4, 11.6], "range": [1.0, 0.8, 0.7], "range_without_RPBE": [1.0, 0.8, 0.7]}}}, "in_rev-vdW-DF2": {"apart": {"Ti(N(CH3)2)Cl*": "Ti to 4 Si and 2 Ti; N to 1 Si", "Ti(N(CH3)2)*": "Ti to 4 Si and 2 Ti", "Cl*": "Cl to 1 Si and 1 Ti"}, "along_the_path": {"before": {"eV_against_the_top_on_the_structures_mesh": -0.79, "parting_Ti1–Cl11_Å": 2.26, "bonded": "Ti to 4 Si and 2 Ti; N to 1 Si"}, "top": {"eV_against_the_top_on_the_structures_mesh": 0.0, "parting_Ti1–Cl11_Å": 3.0, "bonded": "Ti to 4 Si and 2 Ti; Cl to 1 Si"}, "after": {"eV_against_the_top_on_the_structures_mesh": -0.26, "parting_Ti1–Cl11_Å": 3.98, "bonded": "Ti to 4 Si and 2 Ti; Cl to 1 Si"}}, "at_the_top": {"bonds_to_the_slab_Å": {"Ti1–Si(s)": [2.61, 2.63, 2.71, 2.73], "Ti1–Ti(s)": [2.77, 3.33], "Cl11–Si(s)": [2.22]}, "own_bonds_Å": {"Ti1–N6": 1.92, "C2–N6": 1.45, "N6–C7": 1.45}, "bader_charge_e": 0.28, "bader_charges_e": {"Ti1": 1.36, "C2": 0.34, "N6": -1.09, "C7": 0.32, "Cl11": -0.72}, "work_function_eV": {"clean": 4.68, "with_it": 4.4}, "d_band_centre_of_the_bonded_atoms_when_clean_eV": 1.08, "largest_move_of_a_slab_atom_Å": 0.27, "wavenumbers_cm-1": "64i 38 57 59 89 123 126 150 178 200 241 253 306 320 539 921 1031 1041 1089 1141 1223 1380 1401 1404 1423 1427 1445 2864 2873 2917 2929 2966 3019", "structure_Å": "Ti1 0.00 0.00 0.80; C2 -0.30 1.96 3.16; H3 0.39 2.57 2.57; H4 -1.24 2.54 3.31; H5 0.14 1.78 4.16; N6 -0.59 0.71 2.49; C7 -1.48 -0.16 3.24; H8 -1.04 -0.42 4.23; H9 -2.46 0.33 3.40; H10 -1.66 -1.10 2.70; Cl11 1.21 -2.22 2.42; Ti(s) -0.20 0.14 -1.96; Ti(s) 2.73 -0.61 -1.00; Si(s) -1.06 -2.08 -0.57; Si(s) 1.58 1.65 -0.46; Si(s) 1.24 -2.36 0.21; Si(s) -1.95 1.59 0.02"}}, "run_times": ["a search for a fragment's poses with the learned potential PET-MAD (83 atoms): 766 s on 16 vCPUs (AMD EPYC).", "a search for a step's saddles with the learned potential PET-MAD (83 atoms): 954 s on 16 vCPUs (AMD EPYC).", "rev-vdW-DF2 search for a saddle and its ends in our DFT code, with the learned potential PET-MAD choosing the steps, 2 runs (83 atoms): 728 to 936 s each on 16 vCPUs (AMD EPYC).", "rev-vdW-DF2 relaxation of a slab in our DFT code (72 atoms): 25 s on 16 vCPUs (AMD EPYC).", "rev-vdW-DF2 single point on a slab in our DFT code, with a search for lower electronic states, 3 runs (72 to 83 atoms): 14 to 324 s each on 16 vCPUs (AMD EPYC).", "r²SCAN+rVV10 single point on a slab in our DFT code, with a search for lower electronic states, 2 runs (72 to 83 atoms): 85 to 139 s each on 16 vCPUs (AMD EPYC).", "optB88-vdW single point on a slab in our DFT code, with a search for lower electronic states, 2 runs (72 to 83 atoms): 27 to 67 s each on 16 vCPUs (AMD EPYC).", "RPBE single point on a slab in our DFT code, with a search for lower electronic states, 2 runs (72 to 83 atoms): 19 to 39 s each on 16 vCPUs (AMD EPYC).", "searches for saddles and their ends with a learned potential, and not DFT (83 atoms): 19 s on one shared H100.", "rev-vdW-DF2 force constants of an adsorbate by finite differences in our DFT code, 2 runs (83 atoms): 392 to 546 s each on 16 vCPUs (AMD EPYC)."]}